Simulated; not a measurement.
{"formula": "Y2Ni2Pt5Al", "space_group": "P4/mbm", "property": "orbital make-up of the electronic states", "method": {"name": "r²SCAN, with Löwdin's projections of the states", "program": "our DFT code", "known_error": "In our tests on 61 crystals, our DFT code and VASP agreed within 0.05 eV on a centre and 1 point on a share nine times in ten, but another choice of orbitals often changes a share by 10 to 60% of itself, and typically moves a centre by 0.1 eV, or by 0.3 for an early metal's d and 0.7 for a metal's p."}, "notes": ["Our DFT code projects the states on free atoms' orbitals, made orthogonal by Löwdin's method, and our own script averages over energy, so counts and shares are approximate.", "A shell's centre is the mean energy of the middle 80% of its filled states, over all its element's atoms, and its marks are the means around their 10% and 90% points. Its count includes its share of the bonds, so a formally empty shell has one too.", "Energies are from the Fermi level, and states are counted down to −12 eV, or −17 for Y 4d and Al 3p. A shell may have gaps between its marks, so its centre is a mean and needn't be a level. Weight in a distant band can pull a mark far out, and the centre too.", "Densities of states are of both spins, and are converged to about 5%, except beside narrow peaks and in dips. Those at the Fermi level are averaged over about 0.1 eV, so beside a steep edge they take in its tail.", "The rest of the states lies in shells that aren't named, such as most elements' outer s, or in no orbital, as between the atoms. Most metals' empty p shells aren't projected on, so their neighbours' counts and shares take in part of that weight.", "The d shell of Y is wide enough to take in part of the neighbours' states, so its weight in the filled states and at the Fermi level can be too high.", "These states are calculated without spin–orbit coupling, which would split Pt 5d."], "caution": "The crystal's structure or ground state is in some doubt; see the notes after the results.", "values": {"filled_shells": {"Y 4d": {"electrons_per_atom": 2.1, "centre_eV": -3.33, "lower_mark_eV": -6.0, "upper_mark_eV": -0.8}, "Ni 3d": {"electrons_per_atom": 8.9, "centre_eV": -1.68, "lower_mark_eV": -4.0, "upper_mark_eV": -0.6}, "Pt 5d": {"electrons_per_atom": 9.0, "centre_eV": -3.55, "lower_mark_eV": -5.4, "upper_mark_eV": -1.3}, "Al 3p": {"electrons_per_atom": 2.2, "centre_eV": -3.61, "lower_mark_eV": -6.7, "upper_mark_eV": -0.5}}, "states_at_the_fermi_level_per_eV_per_atom": 0.58, "mean_states_per_eV_per_atom_in_ranges_from_the_fermi_level": {"−1.5 to 0 eV": 1.2, "−0.3 to 0 eV": 0.67, "0 to 0.3 eV": 0.45, "0 to 1.5 eV": 0.4}, "shares_at_the_fermi_level_percent": {"Pt 5d": 34, "Ni 3d": 29, "Y 4d": 11, "Al 3p": 9, "the rest": 17}, "states_at_the_fermi_level_per_eV_per_atom_of_its_element": {"Y 4d": 0.33, "Ni 3d": 0.83, "Pt 5d": 0.39, "Al 3p": 0.55}}, "structure": {"cell": {"a": 9.189, "c": 3.857}, "sites": [["Y", "4g", 0.174, 0.674, 0], ["Ni", "4g", 0.3758, 0.8758, 0], ["Pt", "2c", 0, 0.5, 0.5], ["Pt", "8j", 0.0683, 0.2044, 0.5], ["Al", "2a", 0, 0, 0]], "relaxed_in": "r²SCAN", "starting_structure": "a calculated one from the Alexandria database"}, "ground_state": {"method": "r²SCAN", "program": "our DFT code", "energy_above_hull_meV_per_atom": 47, "magnetic_order": "ferromagnetic"}, "notes_on_the_results": {"notes": ["Within 1.5 eV of the Fermi level the density of states, per eV and atom and averaged over about 0.1 eV, is highest (1.85) at −1.05 eV. It stays above half of that from −1.93 to −0.63 eV, which reaches beyond those 1.5 eV. Within 1.5 eV of the Fermi level it is lowest (0.25) at +0.40 eV.", "The remaining notes are on the crystal's structure and ground state.", "DFT often gives a metal weak moments that the real one lacks, so this one's may not be real."]}, "run_times": {"this_property": ["Our DFT code, r²SCAN single point with density of states (20 atoms, 144 k-points, 833-point k-mesh for the density of states, spin-polarised): 2.4 min on 16 vCPUs (Intel Xeon)."]}}